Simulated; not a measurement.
{"property": "capture of carriers at a defect's level", "host": "crystalline InGaZnO₄, with Ga and Zn ordered in rows", "formula": "InGaZnO4", "space_group": "P2/m", "defect": "Sn on a site of In next to a vacancy of In", "symbol": "Sn_In–v_In", "level": "(+1/0)", "lies_on": "site 2 of In's 2 kinds (6 O at a mean 2.19 Å in the crystal) and site 2 of In's 2 kinds (6 O at a mean 2.19 Å in the crystal)", "method": "Every value is calculated by DFT, and not measured, in our plane-wave PAW DFT code. Each is under its method's name: the screened hybrid HSE06; DD-r²SCAN, which is r²SCAN with a share of 1/ε∞ = 0.247 of unscreened exact exchange; the middle-range hybrid HISS; or plain r²SCAN, whose gap is too narrow. The cell has 168 sites, on r²SCAN's lattice, with one mean-value k-point and smooth cutoffs centred on 510 eV (HSE06 and HISS) and 540 eV (DD-r²SCAN and r²SCAN). Each charge's start came from a search of many sites, shapes and spins in r²SCAN and HSE06, on an earlier build. HSE06 relaxed those starts. To find two states that a downhill path joins, one charge's structure is then given the other charge and relaxed. Each method relaxed both states at those spins, and followed each along the line through the minima, with closed shells kept unpolarised. Lower electronic states were searched for at both minima's structures, and not at the other points. The points take a looser SCF tolerance than the default, which moved a test's energy by under 0.2 meV. Where the carrier leaves its orbital on the defect, the difference of the two curves is extended as a straight line. Levels have Kumagai and Oba's correction (Phys. Rev. B 89, 195205), and count from that method's own band edges. The ions beyond the cell are added, as a second vibration that a point charge displaces, to the relaxation energies, Huang–Rhys factors, light, barriers and cross-sections. Cross-sections follow Alkauskas, Yan and Van de Walle (Phys. Rev. B 90, 075202), on each method's anharmonic curves. All take HSE06's electron–phonon coupling with the bands within 26 meV of the edge, uncorrected for the cell's charge, and a point charge's Sommerfeld factor at HSE06's harmonic mean mass. That analysis is by our own code. There is no spin–orbit coupling, dispersion term, vibrational entropy or narrowing of the gap by vibrations.", "lab_check": {"result": "This kind missed most of the marks that were set before it was compared with measurements. Only its levels passed. The figures are HSE06's, mostly for Si, Ge and GaN, and no gate oxide or silicon nitride was checked.", "levels": "Passed in HSE06 and DD-r²SCAN, and missed in the other two. 55 of 57 were found, and missed by 0.13 eV on average (10% of the gap), and by up to 0.67. DD-r²SCAN's missed by 0.13, HISS's by 0.18 and r²SCAN's by 0.28. Differences within a host missed by 0.14 eV, which is 90% of their mean size, though those over 0.2 eV had the right sign in 93% of pairs. The only three in oxides (Ga₂O₃ and ZnO) were all about 0.4 eV too shallow (34 to 71% of their depth). HSE06's gaps of GaN and AlN are 8% too narrow, and the other hybrids' 5 to 16% too wide. Oxides' gaps may be further off.", "relaxation_energies": "Missed. 20 were too large by 0.17 eV on average (53% of the measured mean), as an offset and not a factor, and the other hybrids' were larger still. In GaN about 0.07 eV of that comes from how the measured ones are defined. Changes within a host were good to 28%, and those over 0.1 eV had the right sign in 96% of pairs. Ten phonon energies were 37% too low, largely as they leave out the ions beyond the cell.", "light": "Missed. All 16 energies were too low, by 0.45 eV on average (17%; DD-r²SCAN's missed by 12% and HISS's by 11%) and by up to 1.3 in ZnO, though changes over 0.2 eV within a host all had the right sign. Ten widths in GaN were within 11% on average, but their order was unreliable.", "cross_sections": "Missed badly. 30 of 44 got a value. The 16 that release under three times their relaxation energy were off by a median factor of 10, and by up to 10⁵. The other 14 were off by a median factor of about 6,000, and by up to 10¹⁰ or more, nearly all too low, as were all 7 at attractive centres.", "barriers": "Missed. The cross-sections' own had a value for only 11, which missed by 0.02 eV on average, or as much as their size. Of the 16 classical barriers on the curves, 8 were under 0.1 eV, and the rest were 0.12 to 2.3 eV. So a high barrier or a small cross-section here doesn't show that the real capture is slow."}, "known_error": "A random sample, of 69 levels of 25 defects, was repeated in HSE06 in a cell about twice as large, at one k-point. In gaps over 2 eV the levels moved by 0.3% of the gap on average, the relaxation energies by 1.5% of their mean and the barriers by 5% of theirs. In narrower gaps those were 1.3%, 7% and 27%, the last mostly in a few cases. Cross-sections typically moved under twofold, but at worst by over 10⁵ (in Ge). By the later, fuller set of those repeats, about one in nine distances between the minima, and one in seven Huang–Rhys factors, moved by 10% or more. Searching 26 crossings in all coordinates changed their barriers by about 20% of their mean, and lowered 5 by over 0.1 eV. In a small cell, VASP's HSE06 repeated 172 sums of the two relaxation energies to 0.3% of their mean in the wider gaps, and to 0.5% in the narrower. In one more it ended in another electronic state, and was 55% higher. A barrier that rests on an extended curve is rough. Searching 61 defects again, with three times the random moves, found a lower state at 7 of their 183 stable charges (4%).", "definitions": "Q is the mass-weighted distance along the straight line from the higher charge's minimum (x = 0) to the lower's (x = 1). A charge's relaxation energy is its energy at the other's structure above its own minimum. Its phonon energy is from the cell's curvature along Q about that minimum, and its Huang–Rhys factor counts the phonons in its relaxation. A barrier on the curves is the least classical energy at which the two states meet, with the carrier at its band's edge. Tunnelling or a crossing off the line can make a real activation energy far lower, and a repulsive centre's field adds to it. Marcus's is (released − λ)²/4λ, for the mean relaxation energy λ, where the two are within twofold. A capture is inverted if it releases more than the final charge's relaxation energy. Light's energies are vertical ones, between the level and that band's edge. They're given where they lie in the gap and both charges keep the carrier on the defect, and don't show that it glows. A width is at half height, for a Gaussian. It takes one vibration along the line for all those in the cell, and so is narrower than they would give wherever soft and stiff ones both take part. A cross-section is for direct capture by many phonons alone, into one final structure, and is the coefficient over √(3kT/m), with the density-of-states mass. It leaves out capture through excited or hydrogen-like states, other vibrations, Auger capture and light, so a real one can be far larger. The carrier is taken to be in its band, though many oxides trap holes by themselves. A host's atom between the sites, with an empty site beside it, has sometimes just swung aside by about 1 Å, with its bonds whole. A small v is a vacancy.", "notes_with_values_in_HSE06_unless_they_name_another_method": ["Some of these results are doubtful; see the notes after them."], "band_gap_eV": {"HSE06": 3.02, "DD-r²SCAN": 4.08, "HISS": 4.04, "r²SCAN": 1.79}, "level_above_valence_band_eV": {"HSE06": 0.4, "DD-r²SCAN": 1.07, "HISS": 0.99}, "distance_between_the_minima_u½Å": {"HSE06": 3.45, "DD-r²SCAN": 3.59, "HISS": 3.69}, "longest_move_of_an_atom_Å": {"HSE06": 0.2, "DD-r²SCAN": 0.21, "HISS": 0.22}, "part_of_each_relaxation_energy_from_ions_beyond_the_cell_eV": 0.26, "states": [{"charge": 1, "net_spin_μB": 1, "structure_in_HSE06": "One Sn lies on a 6-fold site of In, with 6 O at 2.04 to 2.15 Å. A 6-fold site of In is empty, 3.24 Å from the Sn.", "relaxation_is_a_rough_one_from_an_extended_curve_in": "HSE06 and DD-r²SCAN", "relaxation_energy_eV": {"HSE06": 1.04, "DD-r²SCAN": 1.31, "HISS": 1.42}, "phonon_energy_meV": {"HSE06": 25, "DD-r²SCAN": 26, "HISS": 26}, "Huang_Rhys_factor": {"HSE06": 35.0, "DD-r²SCAN": 45.0, "HISS": 48.0}}, {"charge": 0, "net_spin_μB": 2, "structure_in_HSE06": "One Sn lies on a 6-fold site of In, with 6 O at 2.04 to 2.15 Å. A 6-fold site of In is empty, 3.24 Å from the Sn.", "relaxation_energy_eV": {"DD-r²SCAN": 1.41, "HISS": 1.51}, "phonon_energy_meV": {"HSE06": 30, "DD-r²SCAN": 30, "HISS": 30}, "Huang_Rhys_factor": {"HSE06": 36.0, "DD-r²SCAN": 42.0, "HISS": 45.0}}], "electron_capture": {"reaction": "Sn_In–v_In(+1) + e⁻ → Sn_In–v_In(0)", "centre": "attractive", "energy_released_eV": {"HSE06": 2.62, "DD-r²SCAN": 3.01, "HISS": 3.06}, "barrier_rests_on_an_extended_curve_in": "HSE06, DD-r²SCAN and HISS", "Marcus's_barrier_eV": {"HSE06": 0.5, "DD-r²SCAN": 0.5, "HISS": 0.43}, "emitted_light_eV": {"HSE06": 1.41, "DD-r²SCAN": 1.6, "HISS": 1.54}, "its_width_at_0_K_eV": {"DD-r²SCAN": 0.5, "HISS": 0.52}, "doubts_on_the_cross_section": "The coupling was taken at a minimum beyond the stretch over which the curves follow one orbital, so it may be another orbital's. An attractive centre often captures much faster through its hydrogen-like states.", "direct_multiphonon_cross_section_at_300_K_cm²": {"HSE06": 4.3e-19, "DD-r²SCAN": 2.3e-20, "HISS": 1.4e-19}, "its_range_among_the_hybrids_in_decades": 1.3, "in_HSE06": {"coupling_eV_per_u½Å": 0.029, "coupling_taken_at": "Sn_In–v_In(+1)", "Sommerfeld_factor_at_300_K": 6.9, "coefficient_at_300_K_cm³_per_s": 1e-11, "cross_section_cm²": {"150 K": 2.5e-20, "450 K": 3.4e-18}, "its_activation_energy_near_300_K_eV": 0.13}}, "hole_capture": {"reaction": "Sn_In–v_In(0) + h⁺ → Sn_In–v_In(+1)", "centre": "neutral", "energy_released_eV": {"HSE06": 0.4, "DD-r²SCAN": 1.07, "HISS": 0.99}, "barrier_rests_on_an_extended_curve_in": "DD-r²SCAN", "barrier_on_the_curves_eV": {"DD-r²SCAN": 0.01, "HISS": 0.04}, "Marcus's_barrier_eV": {"HSE06": 0.12, "DD-r²SCAN": 0.02, "HISS": 0.04}, "absorbed_light_that_frees_the_carrier_eV": {"HSE06": 1.61, "DD-r²SCAN": 2.48, "HISS": 2.5}, "doubts_on_the_cross_section": "The coupling was taken at a minimum beyond the stretch over which the curves follow one orbital, so it may be another orbital's.", "direct_multiphonon_cross_section_at_300_K_cm²": {"HSE06": 2.4e-17, "DD-r²SCAN": 1.9e-15, "HISS": 7.4e-16}, "its_range_among_the_hybrids_in_decades": 1.9, "in_HSE06": {"coupling_eV_per_u½Å": 0.0086, "coupling_taken_at": "Sn_In–v_In(+1)", "Sommerfeld_factor_at_300_K": 1.0, "coefficient_at_300_K_cm³_per_s": 1.9e-10, "cross_section_cm²": {"150 K": 2.8e-18, "450 K": 6.1e-17}, "its_activation_energy_near_300_K_eV": 0.07}}, "agreement_between_methods": {"the_level_lies": {"in the gap's lower half": "HSE06, DD-r²SCAN and HISS"}, "the_lower_barrier_on_the_curves_is": {"the hole's": "HSE06, DD-r²SCAN and HISS"}, "the_electron's_capture_is": {"inverted": "HSE06, DD-r²SCAN and HISS"}, "the_hole's_capture_is": {"not inverted": "HSE06, DD-r²SCAN and HISS"}, "range_of_λ_among_the_hybrids_as_percent_of_its_mean": 26}, "atoms_in_HSE06": {"orbital_that_takes_the_carrier": "By Löwdin's projections at x = 0.5 and one k-point, which can make like atoms differ, it has 78% on O10 (mostly p), and 3% on the half of the atoms that is furthest from the defect.", "bonds_and_near_distances_that_change_most_Å_from_+1_to_0": ["O10–In1 2.300 → 2.119", "Ga1–O14 2.007 → 2.186", "O10–Ga1 2.036 → 1.861", "O10–In2 2.264 → 2.091", "O12–Zn1 2.364 → 2.270", "In1–O13 2.182 → 2.275", "O9–O7 3.565 → 3.628", "O9–O2 4.779 → 4.826", "O1–O7 3.560 → 3.606"], "shortest_distances_between_a_vacancy's_neighbours_Å": ["O–O 3.04 → 3.05 (2.95 in the perfect crystal)", "O–O 3.08 → 3.10 (2.86 in the perfect crystal)", "O–O 3.10 → 3.10 (2.86 in the perfect crystal)", "O–O 3.10 → 3.14 (2.86 in the perfect crystal)", "O–O 3.14 → 3.14 (2.86 in the perfect crystal)", "O–O 3.19 → 3.20 (2.95 in the perfect crystal)"], "columns": "atom | place at x = 0, in Å from the defect's middle | move to x = 1, in Å | moments at x = 0 and 1, in μB | Bader charges likewise", "nearest_atoms": ["Sn1 | 0.81 -1.40 -0.01 | 0.00 0.00 0.00 | 0.00 0.00 | 2.57 2.56", "O1 | 0.99 0.28 -1.15 | 0.01 0.00 0.00 | 0.01 0.01 | -1.31 -1.31", "O2 | -0.75 -0.72 1.14 | 0.01 -0.01 0.01 | 0.01 0.01 | -1.31 -1.31", "O3 | 2.41 -0.55 1.00 | 0.00 0.00 0.00 | 0.00 0.00 | -1.31 -1.31", "O4 | -0.73 -2.37 -1.01 | 0.00 0.00 0.00 | 0.00 0.00 | -1.31 -1.32", "O5 | 2.40 -2.37 -1.09 | 0.00 0.00 0.01 | 0.00 0.00 | -1.33 -1.34", "O6 | 0.85 -3.26 1.09 | 0.00 0.00 0.00 | 0.00 0.00 | -1.33 -1.34", "O7 | -2.56 0.38 -1.12 | -0.04 -0.02 -0.01 | 0.87 0.88 | -0.73 -0.73", "O8 | 0.98 2.44 1.13 | 0.01 0.00 0.01 | 0.88 0.88 | -0.73 -0.73", "O9 | -0.78 3.47 -1.17 | 0.00 0.04 -0.01 | 0.01 0.01 | -1.30 -1.31", "O10 | -2.61 2.41 1.22 | -0.03 0.01 -0.02 | -0.87 0.01 | -0.75 -1.31", "O11 | -0.88 1.35 3.20 | 0.00 0.00 0.06 | -0.01 0.00 | -1.32 -1.33", "In1 | -2.40 4.28 -0.11 | -0.01 -0.11 0.13 | -0.01 0.00 | 1.99 1.99", "In2 | -4.20 1.39 -0.03 | 0.07 0.06 0.13 | 0.00 0.01 | 1.98 1.98", "Ga1 | -2.47 2.34 3.25 | -0.03 0.01 -0.20 | -0.01 0.00 | 2.00 1.99", "O12 | -2.50 4.22 3.29 | 0.00 0.03 0.04 | -0.02 0.00 | -1.33 -1.34", "O13 | -2.46 6.20 -1.14 | -0.01 -0.05 0.03 | 0.00 0.00 | -1.33 -1.33", "O14 | -2.48 2.33 5.25 | -0.01 0.01 -0.02 | 0.00 0.00 | -1.34 -1.34", "Zn1 | -2.43 4.29 5.65 | 0.00 -0.01 -0.05 | 0.00 0.00 | 1.36 1.36"]}, "curves_in_HSE06": {"columns": "x | Q in u½Å | the cell's energy in eV above its own minimum, of Sn_In–v_In(+1) | of Sn_In–v_In(0). Brackets mark a point that the curve leaves out, as one charge's electrons are changing their state there or before it, and a dash one that wasn't obtained.", "points": ["-1.72 | -5.92 | 2.616 | (4.193)", "-1.27 | -4.37 | 1.405 | (2.876)", "-0.83 | -2.85 | 0.599 | (1.945)", "-0.40 | -1.37 | 0.140 | (1.352)", "0.00 | 0.00 | 0.000 | (0.950)", "0.25 | 0.86 | 0.055 | 0.597", "0.50 | 1.72 | 0.218 | 0.282", "0.75 | 2.59 | 0.462 | 0.074", "1.00 | 3.45 | (0.528) | 0.000", "1.35 | 4.65 | (0.682) | 0.161", "1.66 | 5.74 | (1.127) | 0.623", "1.97 | 6.81 | (1.907) | 1.425", "2.28 | 7.87 | (3.087) | 2.629"]}, "host_crystal": {"primitive_cell_Å": ["6.6346 0.0248 0.0275", "-1.6479 2.8543 0.0000", "1.6985 0.9806 8.6074"], "supercell_matrix": [[-2, -3, 1], [0, 3, -1], [-1, -3, -1]], "nearest_image_Å": 13.2, "means_over_directions_in_r²SCAN": {"optical_permittivity": 4.05, "static_permittivity": 11.9, "mean_longitudinal_optical_phonon_meV": 70}, "masses_of_one_band_and_valley_in_HSE06": {"electron": {"density_of_states": 0.25, "harmonic_mean": 0.25}, "hole": {"density_of_states": 2.1, "harmonic_mean": 1.7}}}, "notes_on_the_results": {"notes_with_values_in_HSE06_unless_they_name_another_method": ["This Sn_In–v_In(+1) lies 0.85 eV above the lowest that was found at that charge, and so is metastable. The level between the two charges' lowest states is at 1.25 eV from the valence band's edge.", "Sn_In–v_In(+1) has opposed moments, and may be a broken-symmetry stand-in for its true spin state.", "Sn_In–v_In(0) is never the lowest charge (a negative U), by at least 0.22 eV: +1 and -1 are equal at 1.02 eV from the valence band's edge, though their lowest states and its own aren't all on one kind of site.", "In HSE06, DD-r²SCAN and HISS Sn_In–v_In(0) changes its electronic state on the way to the conduction band, probably as its remaining hole hops to the carrier's atom. Its curve is extended from before that change.", "In r²SCAN a carrier spread over the cell on relaxing, so there are no values."]}, "run_times": ["HSE06 relaxation and search for lower electronic states in our DFT code, 4 runs (167 atoms): 37 to 88 s each on one H100.", "HSE06 in our DFT code: both charges' relaxations, the points of both curves, and the searches for lower electronic states (167 atoms): 425 s on one H100.", "HSE06 relaxation of the perfect supercell, and band edges in the primitive cell, in our DFT code (168 atoms): 20 s on one H200.", "HSE06 electron–phonon couplings with the band edges in our DFT code (167 atoms): 120 s on one H100.", "DD-r²SCAN in our DFT code: both charges' relaxations, the points of both curves, and the searches for lower electronic states (167 atoms): 538 s on one H100.", "DD-r²SCAN relaxation of the perfect supercell, and band edges in the primitive cell, in our DFT code (168 atoms): 27 s on one H200.", "HISS in our DFT code: both charges' relaxations, the points of both curves, and the searches for lower electronic states (167 atoms): 612 s on one H100.", "HISS relaxation of the perfect supercell, and band edges in the primitive cell, in our DFT code (168 atoms): 41 s on one H200.", "r²SCAN in our DFT code: both charges' relaxations, the points of both curves, and the searches for lower electronic states (167 atoms): 1,575 s on 32 vCPUs (Intel Xeon 6975P-C).", "r²SCAN relaxation of the perfect supercell, and band edges in the primitive cell, in our DFT code (168 atoms): 18 s on 32 vCPUs (AMD EPYC)."]}